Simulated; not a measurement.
{"material": "amorphous Zr₀.₇Ti₀.₃O₂ on GaN", "family": "amorphous insulators on GaN and silicon carbide", "design": {"channel": "GaN", "host": "Zr", "guest": "Ti", "share": 0.3, "nitrogen": 0}, "what": "one periodic stack of amorphous Zr₀.₇Ti₀.₃O₂ and GaN(0001), with two interfaces", "formula": "Ga120Ti11Zr25H18N120O81", "method": "Quenched from the melt with the learned potential PET-MAD, and partly relaxed in r²SCAN with the channel's inner planes held. The barriers use this stack's line-up, HSE06 edges for the channel, and dielectric-dependent PBE0 edges for the vibrating glass. The channel is two mirrored halves, whose backs are capped with hydrogen and face each other across a gap.", "check_against_measurements": {"summary": "Barriers for holes were compared with 18 photoemission values from three groups, mostly of simple oxides on GaN. A change of insulator within one group's values was 0.63 eV off, against 1.03 eV for predicting no change, but among the metal oxides alone it was hardly better than predicting no change. Barriers for electrons failed the same check (1.6 eV off, no better than no change), and oxynitrides, the interface's own dipole and the other properties are unchecked.", "properties": {"barrier for holes": {"bar": "missed, with an error in a change of 0.63 eV, where 0.5 was allowed and predicting no change gives 1.03", "least_change_taken_as_resolved": "0.65 eV"}}, "failed": {"barrier for electrons": "an error in a change of 1.63 eV, against a bar of 0.50 and 1.60 for predicting no change"}}, "known_limit": "Against 12 measured cases on GaN and SiC, ten of this method's conduction edges were within about 0.8 eV, as often high as low. MgO's was about 3 eV too low, and that of an oxide of Al and Ti 1.5 eV too high. So a change in the barrier for electrons between insulators was no better than predicting none.", "caveats": ["By our own rule, a cell is partly crystallised if its cations' strongest Bragg peak is over half a perfect crystal's. Glassy ones have 0.15 to 0.4 of it, and some lie between.", "The hybrid's gaps of these glasses can miss those of real films by about 2 eV either way. Silica's is 9.9 eV against a measured 8.9 (Afanas'ev and Stesmans, 2000), and MgO's barriers on GaN are 2.3 eV for holes and 0.1 for electrons, against a measured 1.2 and 2.8 (Supardan and colleagues, 2019)."], "against_photoemission": "This very pair wasn't compared. In the check's ZrO₂ on GaN, the insulator's conduction edge over the channel's valence edge is 0.32 eV below one group's measured value, and the barrier for holes is 0.75 eV above one group's measured value. This design may miss by another amount.", "quench_ps": 13.8, "partly_crystallised": false, "strongest_bragg_peak_of_the_cations": 0.294, "barriers_ev": {"electrons": 0.9, "holes": 0.92}, "r2scan_gap_at_one_k_point_ev": 2.203, "largest_force_left_ev_angstrom": 0.065, "structure_from_learned_potential": {"lattice_angstrom": [[9.567, 5.524, 0.0], [-9.567, 5.524, 0.0], [0.0, 0.0, 46.147]], "sites_fractional": [["Ga", 0.002, 0.5042, 0.6095], ["Ga", 0.1691, 0.8363, 0.608], ["Ga", 0.0071, 0.0017, 0.6062], ["Ga", 0.1719, 0.3361, 0.6088], ["Ga", 0.3391, 0.6696, 0.6084], ["Ga", 0.3372, 0.1706, 0.6091], ["Ga", 0.5077, 0.5029, 0.6095], ["Ga", 0.67, 0.8328, 0.607], ["Ga", 0.5055, 0.0028, 0.6081], ["Ga", 0.6668, 0.3341, 0.607], ["Ga", 0.8385, 0.673, 0.6066], ["Ga", 0.8344, 0.171, 0.606], ["N", 0.1715, 0.6695, 0.5951], ["N", 0.3378, 0.0029, 0.5952], ["N", 0.1703, 0.1706, 0.5938], ["N", 0.3388, 0.5023, 0.595], ["N", 0.504, 0.8352, 0.594], ["N", 0.5008, 0.3357, 0.594], ["N", 0.6696, 0.6684, 0.5932], ["N", 0.8374, 0.0019, 0.5942], ["N", 0.668, 0.1677, 0.5926], ["N", 0.8354, 0.5028, 0.5945], ["N", 0.0053, 0.8365, 0.5925], ["N", 0.0051, 0.3383, 0.595], ["Ga", 0.1673, 0.667, 0.5524], ["Ga", 0.334, 0.0007, 0.5524], ["Ga", 0.1676, 0.1677, 0.5518], ["Ga", 0.3346, 0.5003, 0.5524], ["Ga", 0.5004, 0.8336, 0.5518], ["Ga", 0.4997, 0.3338, 0.5521], ["Ga", 0.6665, 0.6664, 0.5515], ["Ga", 0.8337, 0.9999, 0.5517], ["Ga", 0.6663, 0.1665, 0.5511], ["Ga", 0.8337, 0.5002, 0.552], ["Ga", 0.0007, 0.8337, 0.551], ["Ga", 0.0014, 0.3346, 0.5522], ["N", 0.0, 0.5, 0.5379], ["N", 0.1667, 0.8333, 0.5379], ["N", 0.0, 0.0, 0.5379], ["N", 0.1667, 0.3333, 0.5379], ["N", 0.3333, 0.6667, 0.5379], ["N", 0.3333, 0.1667, 0.5379], ["N", 0.5, 0.5, 0.5379], ["N", 0.6667, 0.8333, 0.5379], ["N", 0.5, 0.0, 0.5379], ["N", 0.6667, 0.3333, 0.5379], ["N", 0.8333, 0.6667, 0.5379], ["N", 0.8333, 0.1667, 0.5379], ["Ga", 0.0, 0.5, 0.4954], ["Ga", 0.1667, 0.8333, 0.4954], ["Ga", 0.0, 0.0, 0.4954], ["Ga", 0.1667, 0.3333, 0.4954], ["Ga", 0.3333, 0.6667, 0.4954], ["Ga", 0.3333, 0.1667, 0.4954], ["Ga", 0.5, 0.5, 0.4954], ["Ga", 0.6667, 0.8333, 0.4954], ["Ga", 0.5, 0.0, 0.4954], ["Ga", 0.6667, 0.3333, 0.4954], ["Ga", 0.8333, 0.6667, 0.4954], ["Ga", 0.8333, 0.1667, 0.4954], ["N", 0.1667, 0.6667, 0.4816], ["N", 0.3333, 1.0, 0.4816], ["N", 0.1667, 0.1667, 0.4816], ["N", 0.3333, 0.5, 0.4816], ["N", 0.5, 0.8333, 0.4816], ["N", 0.5, 0.3333, 0.4816], ["N", 0.6667, 0.6667, 0.4816], ["N", 0.8333, 1.0, 0.4816], ["N", 0.6667, 0.1667, 0.4816], ["N", 0.8333, 0.5, 0.4816], ["N", 0.0, 0.8333, 0.4816], ["N", 1.0, 0.3333, 0.4816], ["Ga", 0.1667, 0.6667, 0.4392], ["Ga", 0.3333, 1.0, 0.4392], ["Ga", 0.1667, 0.1667, 0.4392], ["Ga", 0.3333, 0.5, 0.4392], ["Ga", 0.5, 0.8333, 0.4392], ["Ga", 0.5, 0.3333, 0.4392], ["Ga", 0.6667, 0.6667, 0.4392], ["Ga", 0.8333, 1.0, 0.4392], ["Ga", 0.6667, 0.1667, 0.4392], ["Ga", 0.8333, 0.5, 0.4392], ["Ga", 0.0, 0.8333, 0.4392], ["Ga", 1.0, 0.3333, 0.4392], ["N", 0.0, 0.5, 0.4253], ["N", 0.1667, 0.8333, 0.4253], ["N", 0.0, 0.0, 0.4253], ["N", 0.1667, 0.3333, 0.4253], ["N", 0.3333, 0.6667, 0.4253], ["N", 0.3333, 0.1667, 0.4253], ["N", 0.5, 0.5, 0.4253], ["N", 0.6667, 0.8333, 0.4253], ["N", 0.5, 0.0, 0.4253], ["N", 0.6667, 0.3333, 0.4253], ["N", 0.8333, 0.6667, 0.4253], ["N", 0.8333, 0.1667, 0.4253], ["Ga", 0.0, 0.5, 0.3829], ["Ga", 0.1667, 0.8333, 0.3829], ["Ga", 0.0, 0.0, 0.3829], ["Ga", 0.1667, 0.3333, 0.3829], ["Ga", 0.3333, 0.6667, 0.3829], ["Ga", 0.3333, 0.1667, 0.3829], ["Ga", 0.5, 0.5, 0.3829], ["Ga", 0.6667, 0.8333, 0.3829], ["Ga", 0.5, 0.0, 0.3829], ["Ga", 0.6667, 0.3333, 0.3829], ["Ga", 0.8333, 0.6667, 0.3829], ["Ga", 0.8333, 0.1667, 0.3829], ["N", 0.1667, 0.6667, 0.369], ["N", 0.3333, 1.0, 0.369], ["N", 0.1667, 0.1667, 0.369], ["N", 0.3333, 0.5, 0.369], ["N", 0.5, 0.8333, 0.369], ["N", 0.5, 0.3333, 0.369], ["N", 0.6667, 0.6667, 0.369], ["N", 0.8333, 1.0, 0.369], ["N", 0.6667, 0.1667, 0.369], ["N", 0.8333, 0.5, 0.369], ["N", 0.0, 0.8333, 0.369], ["N", 1.0, 0.3333, 0.369], ["H", 0.3333, 1.0, 0.3469], ["H", 0.1667, 0.1667, 0.3469], ["H", 0.3333, 0.5, 0.3469], ["H", 0.5, 0.8333, 0.3469], ["H", 0.6667, 0.6667, 0.3469], ["H", 0.6667, 0.1667, 0.3469], ["H", 0.8333, 0.5, 0.3469], ["H", 0.0, 0.8333, 0.3469], ["H", 1.0, 0.3333, 0.3469], ["Ga", 0.0011, 0.505, 0.9989], ["Ga", 0.1665, 0.8362, 0.0006], ["Ga", 0.9972, 0.0047, 0.0021], ["Ga", 0.1665, 0.3376, 0.9997], ["Ga", 0.3353, 0.6676, 0.9996], ["Ga", 0.3284, 0.1638, 0.0013], ["Ga", 0.4923, 0.4945, 0.998], ["Ga", 0.6646, 0.8357, 0.9989], ["Ga", 0.5031, 0.0037, 0.9993], ["Ga", 0.6607, 0.3291, 0.9983], ["Ga", 0.8311, 0.6673, 0.0071], ["Ga", 0.8308, 0.171, 0.0], ["N", 0.1678, 0.6692, 0.0134], ["N", 0.3342, 0.9995, 0.0141], ["N", 0.1656, 0.1714, 0.0147], ["N", 0.3335, 0.5019, 0.0142], ["N", 0.498, 0.835, 0.014], ["N", 0.4977, 0.3328, 0.0137], ["N", 0.6614, 0.6639, 0.0128], ["N", 0.8288, 0.0025, 0.014], ["N", 0.6651, 0.1694, 0.0146], ["N", 0.8296, 0.498, 0.0128], ["N", 0.9979, 0.8347, 0.0151], ["N", 0.9995, 0.3377, 0.0139], ["Ga", 0.1674, 0.6667, 0.0558], ["Ga", 0.3345, 0.0001, 0.0562], ["Ga", 0.1673, 0.1684, 0.0565], ["Ga", 0.3333, 0.5002, 0.056], ["Ga", 0.4994, 0.8338, 0.0559], ["Ga", 0.5002, 0.3336, 0.0557], ["Ga", 0.6636, 0.6661, 0.0563], ["Ga", 0.832, 0.0005, 0.0561], ["Ga", 0.6663, 0.1667, 0.0562], ["Ga", 0.8328, 0.4973, 0.0564], ["Ga", 0.0014, 0.8348, 0.0574], ["Ga", 0.0002, 0.3337, 0.0559], ["N", 0.0, 0.5, 0.0701], ["N", 0.1667, 0.8333, 0.0701], ["N", 0.0, 0.0, 0.0701], ["N", 0.1667, 0.3333, 0.0701], ["N", 0.3333, 0.6667, 0.0701], ["N", 0.3333, 0.1667, 0.0701], ["N", 0.5, 0.5, 0.0701], ["N", 0.6667, 0.8333, 0.0701], ["N", 0.5, 0.0, 0.0701], ["N", 0.6667, 0.3333, 0.0701], ["N", 0.8333, 0.6667, 0.0701], ["N", 0.8333, 0.1667, 0.0701], ["Ga", 0.0, 0.5, 0.1126], ["Ga", 0.1667, 0.8333, 0.1126], ["Ga", 0.0, 0.0, 0.1126], ["Ga", 0.1667, 0.3333, 0.1126], ["Ga", 0.3333, 0.6667, 0.1126], ["Ga", 0.3333, 0.1667, 0.1126], ["Ga", 0.5, 0.5, 0.1126], ["Ga", 0.6667, 0.8333, 0.1126], ["Ga", 0.5, 0.0, 0.1126], ["Ga", 0.6667, 0.3333, 0.1126], ["Ga", 0.8333, 0.6667, 0.1126], ["Ga", 0.8333, 0.1667, 0.1126], ["N", 0.1667, 0.6667, 0.1264], ["N", 0.3333, 1.0, 0.1264], ["N", 0.1667, 0.1667, 0.1264], ["N", 0.3333, 0.5, 0.1264], ["N", 0.5, 0.8333, 0.1264], ["N", 0.5, 0.3333, 0.1264], ["N", 0.6667, 0.6667, 0.1264], ["N", 0.8333, 1.0, 0.1264], ["N", 0.6667, 0.1667, 0.1264], ["N", 0.8333, 0.5, 0.1264], ["N", 0.0, 0.8333, 0.1264], ["N", 1.0, 0.3333, 0.1264], ["Ga", 0.1667, 0.6667, 0.1688], ["Ga", 0.3333, 1.0, 0.1688], ["Ga", 0.1667, 0.1667, 0.1688], ["Ga", 0.3333, 0.5, 0.1688], ["Ga", 0.5, 0.8333, 0.1688], ["Ga", 0.5, 0.3333, 0.1688], ["Ga", 0.6667, 0.6667, 0.1688], ["Ga", 0.8333, 1.0, 0.1688], ["Ga", 0.6667, 0.1667, 0.1688], ["Ga", 0.8333, 0.5, 0.1688], ["Ga", 0.0, 0.8333, 0.1688], ["Ga", 1.0, 0.3333, 0.1688], ["N", 0.0, 0.5, 0.1827], ["N", 0.1667, 0.8333, 0.1827], ["N", 0.0, 0.0, 0.1827], ["N", 0.1667, 0.3333, 0.1827], ["N", 0.3333, 0.6667, 0.1827], ["N", 0.3333, 0.1667, 0.1827], ["N", 0.5, 0.5, 0.1827], ["N", 0.6667, 0.8333, 0.1827], ["N", 0.5, 0.0, 0.1827], ["N", 0.6667, 0.3333, 0.1827], ["N", 0.8333, 0.6667, 0.1827], ["N", 0.8333, 0.1667, 0.1827], ["Ga", 0.0, 0.5, 0.2251], ["Ga", 0.1667, 0.8333, 0.2251], ["Ga", 0.0, 0.0, 0.2251], ["Ga", 0.1667, 0.3333, 0.2251], ["Ga", 0.3333, 0.6667, 0.2251], ["Ga", 0.3333, 0.1667, 0.2251], ["Ga", 0.5, 0.5, 0.2251], ["Ga", 0.6667, 0.8333, 0.2251], ["Ga", 0.5, 0.0, 0.2251], ["Ga", 0.6667, 0.3333, 0.2251], ["Ga", 0.8333, 0.6667, 0.2251], ["Ga", 0.8333, 0.1667, 0.2251], ["N", 0.1667, 0.6667, 0.239], ["N", 0.3333, 1.0, 0.239], ["N", 0.1667, 0.1667, 0.239], ["N", 0.3333, 0.5, 0.239], ["N", 0.5, 0.8333, 0.239], ["N", 0.5, 0.3333, 0.239], ["N", 0.6667, 0.6667, 0.239], ["N", 0.8333, 1.0, 0.239], ["N", 0.6667, 0.1667, 0.239], ["N", 0.8333, 0.5, 0.239], ["N", 0.0, 0.8333, 0.239], ["N", 1.0, 0.3333, 0.239], ["H", 0.3333, 1.0, 0.2611], ["H", 0.1667, 0.1667, 0.2611], ["H", 0.3333, 0.5, 0.2611], ["H", 0.5, 0.8333, 0.2611], ["H", 0.6667, 0.6667, 0.2611], ["H", 0.6667, 0.1667, 0.2611], ["H", 0.8333, 0.5, 0.2611], ["H", 0.0, 0.8333, 0.2611], ["H", 1.0, 0.3333, 0.2611], ["O", 0.0092, 0.0077, 0.6472], ["Zr", 0.1996, 0.1865, 0.6772], ["O", 0.4873, 0.6754, 0.9078], ["O", 0.0691, 0.2528, 0.908], ["O", 0.1432, 0.9988, 0.6977], ["O", 0.0449, 0.1443, 0.8578], ["O", 0.0081, 0.3952, 0.8533], ["O", 0.6438, 0.2949, 0.6451], ["O", 0.3196, 0.1492, 0.7557], ["O", 0.3841, 0.8186, 0.704], ["O", 0.6748, 0.4377, 0.7712], ["O", 0.6171, 0.9095, 0.8028], ["O", 0.1808, 0.9279, 0.8094], ["Zr", 0.1109, 0.9825, 0.935], ["O", 0.3302, 0.8336, 0.9192], ["Zr", 0.3256, 0.5083, 0.9308], ["O", 0.4329, 0.9767, 0.7548], ["O", 0.683, 0.8369, 0.6483], ["Zr", 0.8921, 0.027, 0.7246], ["O", 0.2795, 0.4738, 0.8785], ["O", 0.5113, 0.6834, 0.8466], ["Zr", 0.2363, 0.2622, 0.8788], ["O", 0.7685, 0.1171, 0.8539], ["O", 0.8329, 0.2155, 0.9615], ["Zr", 0.9815, 0.7476, 0.7384], ["Zr", 0.7397, 0.8431, 0.7802], ["Zr", 0.6524, 0.1801, 0.6747], ["O", 0.2555, 0.1472, 0.9105], ["O", 0.5479, 0.5287, 0.6485], ["O", 0.3829, 0.4447, 0.7659], ["O", 0.7937, 0.3675, 0.6963], ["Zr", 0.9977, 0.3582, 0.9358], ["Ti", 0.7625, 0.5587, 0.7983], ["O", 0.7058, 0.0134, 0.6926], ["Ti", 0.4983, 0.5381, 0.7308], ["O", 0.6258, 0.4959, 0.7158], ["O", 0.7708, 0.2374, 0.8003], ["Zr", 0.5205, 0.8439, 0.6746], ["O", 0.3169, 0.365, 0.7039], ["Ti", 0.0182, 0.841, 0.6722], ["O", 0.35, 0.6643, 0.9592], ["Zr", 0.878, 0.1049, 0.8894], ["O", 0.9437, 0.9667, 0.9082], ["Ti", 0.8729, 0.8092, 0.885], ["O", 0.656, 0.6441, 0.8048], ["O", 0.8157, 0.1536, 0.646], ["O", 0.4702, 0.9477, 0.8576], ["Zr", 0.4518, 0.2776, 0.935], ["O", 0.4384, 0.4208, 0.8464], ["Zr", 0.3131, 0.942, 0.7141], ["O", 0.1754, 0.8705, 0.7526], ["Zr", 0.4478, 0.1092, 0.8476], ["O", 0.0021, 0.0087, 0.9635], ["O", 0.2758, 0.1295, 0.8527], ["Zr", 0.0434, 0.7323, 0.8267], ["O", 0.6792, 0.2304, 0.7435], ["O", 0.0007, 0.518, 0.6487], ["O", 0.7715, 0.8954, 0.8697], ["O", 0.1516, 0.5365, 0.915], ["Ti", 0.3148, 0.0103, 0.7775], ["O", 0.8405, 0.8764, 0.6913], ["O", 0.9307, 0.6987, 0.7854], ["O", 0.5198, 0.9886, 0.6481], ["Zr", 0.6339, 0.0889, 0.7742], ["Zr", 0.5186, 0.8483, 0.9339], ["O", 0.983, 0.838, 0.8516], ["Ti", 0.1825, 0.5303, 0.8535], ["O", 0.3658, 0.6751, 0.6487], ["O", 0.6305, 0.3057, 0.9585], ["O", 0.194, 0.3463, 0.6495], ["O", 0.7042, 0.6392, 0.8849], ["Zr", 0.4329, 0.5227, 0.8127], ["O", 0.9156, 0.538, 0.7385], ["Zr", 0.0836, 0.0483, 0.8254], ["O", 0.4692, 0.091, 0.8042], ["Zr", 0.2943, 0.5078, 0.6777], ["O", 0.1375, 0.8392, 0.6471], ["O", 0.1471, 0.5081, 0.7001], ["O", 0.1449, 0.8406, 0.9613], ["O", 0.8584, 0.53, 0.8289], ["Zr", 0.9923, 0.5416, 0.6896], ["Ti", 0.2354, 0.2536, 0.7621], ["O", 0.2582, 0.5248, 0.8185], ["O", 0.1143, 0.7597, 0.7019], ["O", 0.6225, 0.2792, 0.852], ["Ti", 0.667, 0.1696, 0.9321], ["O", 0.1633, 0.6881, 0.8497], ["Ti", 0.8526, 0.0236, 0.6631], ["O", 0.676, 0.014, 0.9123], ["O", 0.9893, 0.1498, 0.689], ["O", 0.7494, 0.0072, 0.755], ["O", 0.5373, 0.1839, 0.9106], ["O", 0.6423, 0.8212, 0.9605], ["Zr", 0.6168, 0.9067, 0.8462], ["O", 0.0075, 0.5294, 0.9592], ["O", 0.199, 0.218, 0.8001], ["O", 0.5028, 0.6465, 0.6966], ["Zr", 0.6955, 0.6578, 0.6753], ["O", 0.1652, 0.3694, 0.9601], ["O", 0.889, 0.8658, 0.7477], ["Zr", 0.1404, 0.7079, 0.9289], ["O", 0.4525, 0.4526, 0.9589], ["O", 0.8513, 0.7145, 0.6455], ["Ti", 0.5188, 0.5743, 0.8778], ["O", 0.069, 0.1737, 0.7449], ["O", 0.3082, 0.137, 0.962], ["Ti", 0.7307, 0.4047, 0.7326], ["O", 0.5988, 0.6895, 0.7512], ["O", 0.0209, 0.7853, 0.9099], ["O", 0.8337, 0.2713, 0.9074], ["O", 0.8783, 0.6722, 0.6957], ["O", 0.3156, 0.1753, 0.6481], ["O", 0.4258, 0.4078, 0.905], ["Zr", 0.8074, 0.3101, 0.8391], ["O", 0.4737, 0.1106, 0.6968], ["O", 0.5403, 0.0174, 0.9596], ["O", 0.9012, 0.9505, 0.8061]]}, "structure_after_r2scan": {"lattice_angstrom": [[9.567, 5.524, 0.0], [-9.567, 5.524, 0.0], [0.0, 0.0, 46.147]], "sites_fractional": [["Ga", 0.9994, 0.5024, 0.6097], ["Ga", 0.1666, 0.8349, 0.6082], ["Ga", 0.0047, 0.0009, 0.6064], ["Ga", 0.1698, 0.3344, 0.6087], ["Ga", 0.3367, 0.667, 0.6082], ["Ga", 0.3351, 0.169, 0.6091], ["Ga", 0.5061, 0.5011, 0.609], ["Ga", 0.6675, 0.8307, 0.6072], ["Ga", 0.5031, 0.0003, 0.608], ["Ga", 0.6645, 0.3314, 0.6073], ["Ga", 0.8364, 0.6717, 0.6069], ["Ga", 0.8322, 0.1687, 0.6063], ["N", 0.1691, 0.6679, 0.5953], ["N", 0.3356, 0.0012, 0.5953], ["N", 0.1684, 0.1692, 0.5938], ["N", 0.337, 0.5004, 0.5949], ["N", 0.5019, 0.833, 0.594], ["N", 0.4992, 0.3337, 0.5939], ["N", 0.6684, 0.6675, 0.5932], ["N", 0.8349, 0.0001, 0.5942], ["N", 0.6662, 0.1656, 0.5927], ["N", 0.8331, 0.5013, 0.5947], ["N", 0.0033, 0.8356, 0.5927], ["N", 0.0028, 0.3365, 0.5952], ["Ga", 0.167, 0.6669, 0.5525], ["Ga", 0.3337, 0.0005, 0.5525], ["Ga", 0.1674, 0.1675, 0.5518], ["Ga", 0.3343, 0.5, 0.5524], ["Ga", 0.5002, 0.8334, 0.5518], ["Ga", 0.4995, 0.3335, 0.552], ["Ga", 0.6665, 0.6664, 0.5515], ["Ga", 0.8334, 0.9997, 0.5518], ["Ga", 0.6661, 0.1663, 0.5512], ["Ga", 0.8333, 0.5001, 0.5522], ["Ga", 0.0005, 0.8336, 0.5512], ["Ga", 0.001, 0.3344, 0.5523], ["N", 0.0, 0.5, 0.5379], ["N", 0.1667, 0.8333, 0.5379], ["N", 0.0, 0.0, 0.5379], ["N", 0.1667, 0.3333, 0.5379], ["N", 0.3333, 0.6667, 0.5379], ["N", 0.3333, 0.1667, 0.5379], ["N", 0.5, 0.5, 0.5379], ["N", 0.6667, 0.8333, 0.5379], ["N", 0.5, 0.0, 0.5379], ["N", 0.6667, 0.3333, 0.5379], ["N", 0.8333, 0.6667, 0.5379], ["N", 0.8333, 0.1667, 0.5379], ["Ga", 0.0, 0.5, 0.4954], ["Ga", 0.1667, 0.8333, 0.4954], ["Ga", 0.0, 0.0, 0.4954], ["Ga", 0.1667, 0.3333, 0.4954], ["Ga", 0.3333, 0.6667, 0.4954], ["Ga", 0.3333, 0.1667, 0.4954], ["Ga", 0.5, 0.5, 0.4954], ["Ga", 0.6667, 0.8333, 0.4954], ["Ga", 0.5, 0.0, 0.4954], ["Ga", 0.6667, 0.3333, 0.4954], ["Ga", 0.8333, 0.6667, 0.4954], ["Ga", 0.8333, 0.1667, 0.4954], ["N", 0.1667, 0.6667, 0.4816], ["N", 0.3333, 1.0, 0.4816], ["N", 0.1667, 0.1667, 0.4816], ["N", 0.3333, 0.5, 0.4816], ["N", 0.5, 0.8333, 0.4816], ["N", 0.5, 0.3333, 0.4816], ["N", 0.6667, 0.6667, 0.4816], ["N", 0.8333, 1.0, 0.4816], ["N", 0.6667, 0.1667, 0.4816], ["N", 0.8333, 0.5, 0.4816], ["N", 0.0, 0.8333, 0.4816], ["N", 1.0, 0.3333, 0.4816], ["Ga", 0.1667, 0.6667, 0.4392], ["Ga", 0.3333, 1.0, 0.4392], ["Ga", 0.1667, 0.1667, 0.4392], ["Ga", 0.3333, 0.5, 0.4392], ["Ga", 0.5, 0.8333, 0.4392], ["Ga", 0.5, 0.3333, 0.4392], ["Ga", 0.6667, 0.6667, 0.4392], ["Ga", 0.8333, 1.0, 0.4392], ["Ga", 0.6667, 0.1667, 0.4392], ["Ga", 0.8333, 0.5, 0.4392], ["Ga", 0.0, 0.8333, 0.4392], ["Ga", 1.0, 0.3333, 0.4392], ["N", 0.0, 0.5, 0.4253], ["N", 0.1667, 0.8333, 0.4253], ["N", 0.0, 0.0, 0.4253], ["N", 0.1667, 0.3333, 0.4253], ["N", 0.3333, 0.6667, 0.4253], ["N", 0.3333, 0.1667, 0.4253], ["N", 0.5, 0.5, 0.4253], ["N", 0.6667, 0.8333, 0.4253], ["N", 0.5, 0.0, 0.4253], ["N", 0.6667, 0.3333, 0.4253], ["N", 0.8333, 0.6667, 0.4253], ["N", 0.8333, 0.1667, 0.4253], ["Ga", 0.0, 0.5, 0.3829], ["Ga", 0.1667, 0.8333, 0.3829], ["Ga", 0.0, 0.0, 0.3829], ["Ga", 0.1667, 0.3333, 0.3829], ["Ga", 0.3333, 0.6667, 0.3829], ["Ga", 0.3333, 0.1667, 0.3829], ["Ga", 0.5, 0.5, 0.3829], ["Ga", 0.6667, 0.8333, 0.3829], ["Ga", 0.5, 0.0, 0.3829], ["Ga", 0.6667, 0.3333, 0.3829], ["Ga", 0.8333, 0.6667, 0.3829], ["Ga", 0.8333, 0.1667, 0.3829], ["N", 0.1667, 0.6667, 0.369], ["N", 0.3333, 1.0, 0.369], ["N", 0.1667, 0.1667, 0.369], ["N", 0.3333, 0.5, 0.369], ["N", 0.5, 0.8333, 0.369], ["N", 0.5, 0.3333, 0.369], ["N", 0.6667, 0.6667, 0.369], ["N", 0.8333, 1.0, 0.369], ["N", 0.6667, 0.1667, 0.369], ["N", 0.8333, 0.5, 0.369], ["N", 0.0, 0.8333, 0.369], ["N", 1.0, 0.3333, 0.369], ["H", 0.3333, 1.0, 0.3469], ["H", 0.1667, 0.1667, 0.3469], ["H", 0.3333, 0.5, 0.3469], ["H", 0.5, 0.8333, 0.3469], ["H", 0.6667, 0.6667, 0.3469], ["H", 0.6667, 0.1667, 0.3469], ["H", 0.8333, 0.5, 0.3469], ["H", 0.0, 0.8333, 0.3469], ["H", 1.0, 0.3333, 0.3469], ["Ga", 0.0029, 0.5031, 0.9983], ["Ga", 0.1662, 0.8343, 0.0], ["Ga", 0.9968, 0.0028, 0.0021], ["Ga", 0.1659, 0.3353, 0.9992], ["Ga", 0.3354, 0.6648, 0.9995], ["Ga", 0.3279, 0.1612, 0.0013], ["Ga", 0.4945, 0.4921, 0.9993], ["Ga", 0.6644, 0.8329, 0.999], ["Ga", 0.503, 0.0004, 0.9994], ["Ga", 0.6608, 0.326, 0.998], ["Ga", 0.8323, 0.6665, 0.0068], ["Ga", 0.8314, 0.1693, 0.9995], ["N", 0.1682, 0.6677, 0.0131], ["N", 0.3341, 0.997, 0.014], ["N", 0.1657, 0.17, 0.0145], ["N", 0.3333, 0.4989, 0.0141], ["N", 0.4979, 0.8321, 0.0141], ["N", 0.4983, 0.3292, 0.0139], ["N", 0.6624, 0.662, 0.0133], ["N", 0.8284, 0.0009, 0.0139], ["N", 0.6657, 0.167, 0.0143], ["N", 0.8309, 0.4965, 0.0122], ["N", 0.9989, 0.8338, 0.015], ["N", 0.0001, 0.3361, 0.0135], ["Ga", 0.1675, 0.6668, 0.0556], ["Ga", 0.3343, 0.9996, 0.0561], ["Ga", 0.1672, 0.1684, 0.0564], ["Ga", 0.3329, 0.4998, 0.056], ["Ga", 0.4992, 0.8334, 0.0559], ["Ga", 0.5001, 0.3328, 0.0559], ["Ga", 0.664, 0.6662, 0.0565], ["Ga", 0.8319, 0.0005, 0.056], ["Ga", 0.6663, 0.1664, 0.056], ["Ga", 0.8329, 0.4971, 0.0561], ["Ga", 0.0016, 0.8349, 0.0573], ["Ga", 0.0003, 0.3335, 0.0557], ["N", 0.0, 0.5, 0.0701], ["N", 0.1667, 0.8333, 0.0701], ["N", 0.0, 0.0, 0.0701], ["N", 0.1667, 0.3333, 0.0701], ["N", 0.3333, 0.6667, 0.0701], ["N", 0.3333, 0.1667, 0.0701], ["N", 0.5, 0.5, 0.0701], ["N", 0.6667, 0.8333, 0.0701], ["N", 0.5, 0.0, 0.0701], ["N", 0.6667, 0.3333, 0.0701], ["N", 0.8333, 0.6667, 0.0701], ["N", 0.8333, 0.1667, 0.0701], ["Ga", 0.0, 0.5, 0.1126], ["Ga", 0.1667, 0.8333, 0.1126], ["Ga", 0.0, 0.0, 0.1126], ["Ga", 0.1667, 0.3333, 0.1126], ["Ga", 0.3333, 0.6667, 0.1126], ["Ga", 0.3333, 0.1667, 0.1126], ["Ga", 0.5, 0.5, 0.1126], ["Ga", 0.6667, 0.8333, 0.1126], ["Ga", 0.5, 0.0, 0.1126], ["Ga", 0.6667, 0.3333, 0.1126], ["Ga", 0.8333, 0.6667, 0.1126], ["Ga", 0.8333, 0.1667, 0.1126], ["N", 0.1667, 0.6667, 0.1264], ["N", 0.3333, 1.0, 0.1264], ["N", 0.1667, 0.1667, 0.1264], ["N", 0.3333, 0.5, 0.1264], ["N", 0.5, 0.8333, 0.1264], ["N", 0.5, 0.3333, 0.1264], ["N", 0.6667, 0.6667, 0.1264], ["N", 0.8333, 1.0, 0.1264], ["N", 0.6667, 0.1667, 0.1264], ["N", 0.8333, 0.5, 0.1264], ["N", 0.0, 0.8333, 0.1264], ["N", 1.0, 0.3333, 0.1264], ["Ga", 0.1667, 0.6667, 0.1688], ["Ga", 0.3333, 1.0, 0.1688], ["Ga", 0.1667, 0.1667, 0.1688], ["Ga", 0.3333, 0.5, 0.1688], ["Ga", 0.5, 0.8333, 0.1688], ["Ga", 0.5, 0.3333, 0.1688], ["Ga", 0.6667, 0.6667, 0.1688], ["Ga", 0.8333, 1.0, 0.1688], ["Ga", 0.6667, 0.1667, 0.1688], ["Ga", 0.8333, 0.5, 0.1688], ["Ga", 0.0, 0.8333, 0.1688], ["Ga", 1.0, 0.3333, 0.1688], ["N", 0.0, 0.5, 0.1827], ["N", 0.1667, 0.8333, 0.1827], ["N", 0.0, 0.0, 0.1827], ["N", 0.1667, 0.3333, 0.1827], ["N", 0.3333, 0.6667, 0.1827], ["N", 0.3333, 0.1667, 0.1827], ["N", 0.5, 0.5, 0.1827], ["N", 0.6667, 0.8333, 0.1827], ["N", 0.5, 0.0, 0.1827], ["N", 0.6667, 0.3333, 0.1827], ["N", 0.8333, 0.6667, 0.1827], ["N", 0.8333, 0.1667, 0.1827], ["Ga", 0.0, 0.5, 0.2251], ["Ga", 0.1667, 0.8333, 0.2251], ["Ga", 0.0, 0.0, 0.2251], ["Ga", 0.1667, 0.3333, 0.2251], ["Ga", 0.3333, 0.6667, 0.2251], ["Ga", 0.3333, 0.1667, 0.2251], ["Ga", 0.5, 0.5, 0.2251], ["Ga", 0.6667, 0.8333, 0.2251], ["Ga", 0.5, 0.0, 0.2251], ["Ga", 0.6667, 0.3333, 0.2251], ["Ga", 0.8333, 0.6667, 0.2251], ["Ga", 0.8333, 0.1667, 0.2251], ["N", 0.1667, 0.6667, 0.239], ["N", 0.3333, 1.0, 0.239], ["N", 0.1667, 0.1667, 0.239], ["N", 0.3333, 0.5, 0.239], ["N", 0.5, 0.8333, 0.239], ["N", 0.5, 0.3333, 0.239], ["N", 0.6667, 0.6667, 0.239], ["N", 0.8333, 1.0, 0.239], ["N", 0.6667, 0.1667, 0.239], ["N", 0.8333, 0.5, 0.239], ["N", 0.0, 0.8333, 0.239], ["N", 1.0, 0.3333, 0.239], ["H", 0.3333, 1.0, 0.2611], ["H", 0.1667, 0.1667, 0.2611], ["H", 0.3333, 0.5, 0.2611], ["H", 0.5, 0.8333, 0.2611], ["H", 0.6667, 0.6667, 0.2611], ["H", 0.6667, 0.1667, 0.2611], ["H", 0.8333, 0.5, 0.2611], ["H", 0.0, 0.8333, 0.2611], ["H", 1.0, 0.3333, 0.2611], ["O", 0.0045, 0.0092, 0.6472], ["Zr", 0.1911, 0.1791, 0.6768], ["O", 0.4916, 0.6634, 0.9094], ["O", 0.0614, 0.2382, 0.9082], ["O", 0.1406, 0.9928, 0.6972], ["O", 0.0409, 0.1298, 0.8584], ["O", 0.9953, 0.3708, 0.8553], ["O", 0.6365, 0.2867, 0.6451], ["O", 0.3124, 0.1368, 0.7569], ["O", 0.3693, 0.8066, 0.7026], ["O", 0.6643, 0.42, 0.7719], ["O", 0.6058, 0.8913, 0.8034], ["O", 0.1683, 0.9075, 0.8097], ["Zr", 0.1041, 0.9746, 0.9354], ["O", 0.3237, 0.8135, 0.919], ["Zr", 0.3432, 0.495, 0.9338], ["O", 0.4209, 0.962, 0.7546], ["O", 0.6769, 0.831, 0.6484], ["Zr", 0.8825, 0.0142, 0.7253], ["O", 0.2785, 0.4608, 0.8845], ["O", 0.5088, 0.6683, 0.848], ["Zr", 0.2328, 0.2499, 0.8792], ["O", 0.7598, 0.0999, 0.854], ["O", 0.8339, 0.2098, 0.9607], ["Zr", 0.9667, 0.7308, 0.7393], ["Zr", 0.727, 0.8237, 0.7808], ["Zr", 0.6415, 0.1702, 0.6747], ["O", 0.2516, 0.1339, 0.9103], ["O", 0.5472, 0.5234, 0.648], ["O", 0.3662, 0.4297, 0.767], ["O", 0.7804, 0.3556, 0.6965], ["Zr", 0.9971, 0.3505, 0.9337], ["Ti", 0.747, 0.54, 0.7995], ["O", 0.6976, 0.0043, 0.6927], ["Ti", 0.4831, 0.524, 0.7311], ["O", 0.6111, 0.4813, 0.7174], ["O", 0.7597, 0.2205, 0.8006], ["Zr", 0.5123, 0.8354, 0.6746], ["O", 0.3072, 0.3594, 0.7034], ["Ti", 0.0117, 0.8304, 0.6729], ["O", 0.3476, 0.6514, 0.9592], ["Zr", 0.8729, 0.09, 0.889], ["O", 0.9377, 0.9551, 0.9085], ["Ti", 0.8664, 0.7951, 0.8855], ["O", 0.6402, 0.625, 0.805], ["O", 0.8092, 0.1471, 0.6461], ["O", 0.4606, 0.9274, 0.858], ["Zr", 0.4526, 0.2595, 0.9346], ["O", 0.4219, 0.4029, 0.8483], ["Zr", 0.3016, 0.9316, 0.7142], ["O", 0.1624, 0.8573, 0.7525], ["Zr", 0.4362, 0.0879, 0.848], ["O", 0.998, 0.0065, 0.9635], ["O", 0.2681, 0.1129, 0.8528], ["Zr", 0.0315, 0.7119, 0.8275], ["O", 0.6697, 0.2135, 0.7439], ["O", 0.9931, 0.5128, 0.649], ["O", 0.7672, 0.8813, 0.8698], ["O", 0.1065, 0.522, 0.9063], ["Ti", 0.3032, 0.9933, 0.7779], ["O", 0.8373, 0.8699, 0.6912], ["O", 0.9134, 0.6799, 0.7858], ["O", 0.5138, 0.9807, 0.6479], ["Zr", 0.6223, 0.071, 0.7747], ["Zr", 0.513, 0.8351, 0.9343], ["O", 0.973, 0.8208, 0.8517], ["Ti", 0.1603, 0.5136, 0.8624], ["O", 0.3602, 0.6677, 0.6485], ["O", 0.6301, 0.2958, 0.9584], ["O", 0.1864, 0.3422, 0.6494], ["O", 0.7016, 0.6232, 0.8849], ["Zr", 0.4109, 0.5049, 0.8148], ["O", 0.9029, 0.5226, 0.7386], ["Zr", 0.0729, 0.0289, 0.8261], ["O", 0.4573, 0.0703, 0.8045], ["Zr", 0.2831, 0.5017, 0.678], ["O", 0.1325, 0.8358, 0.6473], ["O", 0.1344, 0.4979, 0.7005], ["O", 0.1374, 0.8318, 0.9608], ["O", 0.8486, 0.5112, 0.8293], ["Zr", 0.9784, 0.5286, 0.69], ["Ti", 0.225, 0.2379, 0.764], ["O", 0.2475, 0.5098, 0.8266], ["O", 0.0998, 0.7491, 0.7019], ["O", 0.6105, 0.2598, 0.8517], ["Ti", 0.6678, 0.156, 0.9319], ["O", 0.1456, 0.6694, 0.8523], ["Ti", 0.8465, 0.0189, 0.6638], ["O", 0.6713, 0.9994, 0.9126], ["O", 0.981, 0.1416, 0.6901], ["O", 0.7386, 0.9908, 0.7556], ["O", 0.5327, 0.1649, 0.9107], ["O", 0.6387, 0.8091, 0.9609], ["Zr", 0.6088, 0.8896, 0.8467], ["O", 0.0173, 0.5238, 0.9584], ["O", 0.1879, 0.2037, 0.8017], ["O", 0.4956, 0.6385, 0.6963], ["Zr", 0.6874, 0.6505, 0.6755], ["O", 0.1662, 0.3639, 0.9591], ["O", 0.873, 0.8467, 0.7476], ["Zr", 0.1302, 0.6964, 0.9274], ["O", 0.4589, 0.445, 0.9601], ["O", 0.847, 0.7119, 0.6459], ["Ti", 0.5152, 0.5596, 0.8786], ["O", 0.0606, 0.1554, 0.7457], ["O", 0.3047, 0.1297, 0.9622], ["Ti", 0.7167, 0.3873, 0.7335], ["O", 0.5808, 0.6754, 0.7517], ["O", 0.0144, 0.7768, 0.9098], ["O", 0.8264, 0.2565, 0.9069], ["O", 0.8642, 0.6579, 0.6961], ["O", 0.31, 0.1719, 0.6479], ["O", 0.4337, 0.3939, 0.9062], ["Zr", 0.7967, 0.2929, 0.8395], ["O", 0.4637, 0.1, 0.6971], ["O", 0.5369, 0.0051, 0.9599], ["O", 0.8916, 0.933, 0.8063]]}, "definitions": "The barrier for holes is the channel's valence edge less the insulator's, and that for electrons is the insulator's conduction edge less the channel's. By our own rule, the glass's valence edge passes over one filled level for every 20 anions, which in oxides usually puts it 0.2 to 0.7 eV under the highest, and with nitrogen can put it further. Its conduction edge passes over up to as many empty levels that are spread over fewer than ten atoms.", "run_times": ["r²SCAN and HSE06 on the channel's crystal (4 atoms): 11 s on 16 vCPUs (Intel Xeon).", "melt, quench and vibrations of the glass with PET-MAD, 6 runs (99 atoms): 1,515 to 1,631 s each on 4 vCPUs (AMD EPYC).", "r²SCAN relaxation of the glass in the DFT code, 6 runs (99 atoms): 95 to 451 s each on 16 vCPUs (AMD EPYC, Intel Xeon).", "levels of the glass in the DFT code, once with HSE06 and twice with dielectric-dependent PBE0, 6 runs (99 atoms): 178 to 382 s each on 16 vCPUs (AMD EPYC, Intel Xeon).", "melt and quench of the insulator on the channel with PET-MAD, 10 runs (285 atoms): 731 to 1,541 s each on 16 vCPUs (AMD EPYC, Intel Xeon).", "r²SCAN relaxation of the stack in the DFT code, 10 runs (375 atoms): 369 to 845 s each on 16 vCPUs (AMD EPYC, Intel Xeon)."]}